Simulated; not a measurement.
{"formula": "CaPb4Te5", "space_group": "I4/mmm", "property": "spin–orbit splittings at the band edges", "method": {"name": "r²SCAN with spin–orbit coupling", "program": "dft", "known_error": "In our tests on 11 semiconductors with no atom heavier than tellurium, r²SCAN's split-off energies were typically 5% under the measured ones (in Carrier and Wei, arXiv:cond-mat/0403409), while its gaps are usually too narrow, and its spin splittings have had only one test against measurement (Sakano et al., arXiv:1205.3005)."}, "notes": ["The bands, and so the gap, were made self-consistent with spin–orbit coupling, with no atom moved.", "The crystal has an inversion, which with time reversal keeps every level twofold, so no band's spins are split.", "Coordinates of k are in the reciprocal axes of the conventional cell.", "The remaining notes are on the crystal's structure and ground state.", "The ground state's two gaps alone don't show whether spin–orbit coupling has inverted the bands.", "Without spin–orbit coupling, the gap in r²SCAN+rVV10 of a compound of Pb, Bi or Po can be far wider than the real one, as it is in PbTe and Bi₂Te₃.", "With spin–orbit coupling a gap in r²SCAN+rVV10 is usually too narrow, unless the bands are inverted, so it needn't be nearer the real one than the gap without."], "caution": "Some of these results are doubtful; see the notes after them.", "structure": {"cell": {"a": 4.573, "c": 32.375}, "sites": [["Ca", "2a", 0, 0, 0], ["Pb", "4e", 0, 0, 0.1998], ["Pb", "4e", 0, 0, 0.4002], ["Te", "2b", 0, 0, 0.5], ["Te", "4e", 0, 0, 0.0985], ["Te", "4e", 0, 0, 0.2999]], "relaxed_in": "r²SCAN+rVV10", "starting_structure": "a calculated one from the Alexandria database"}, "values": {"r²SCAN_gap_without_the_coupling_eV": 1.3, "r²SCAN_gap_with_the_coupling_eV": 0.36, "valence_top_at": "near k = (0.46, 0, 0)", "conduction_bottom_at": "near k = (0.46, 0, 0)", "valence_spin_splitting_meV": 0, "valence_spin_splitting_coefficient_α_eV_Å": 0, "conduction_spin_splitting_meV": 0, "conduction_spin_splitting_coefficient_α_eV_Å": 0}, "ground_state": {"method": "r²SCAN+rVV10", "program": "dft", "energy_above_hull_meV_per_atom": 6, "magnetic_order": "none"}, "notes_on_the_results": {"notes": ["In so narrow a gap the coupling may have inverted the bands, which this calculation doesn't check.", "Without the coupling, neither edge is a threefold level that lies clear of the other bands, so no split-off energy is given."]}, "run_times": {"this_property": ["r²SCAN single point, 2 runs (10 atoms): 6 s (25 k-points) and 10 s (128 k-points) on 4 vCPUs (Intel Xeon).", "r²SCAN single point with band energies, 4 runs (10 atoms, 25 k-points): from 8 s (bands at 11 k-points) to 27 s (bands at 61 k-points) on 4 vCPUs (Intel Xeon), summing to 65 s.", "r²SCAN+SOC single point with band energies (10 atoms, 25 k-points, with a search for the band edges over many further k-points): 9 s on 16 vCPUs (AMD EPYC).", "Together these used 7.8 vCPU-minutes."]}}